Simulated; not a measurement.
{"formula": "LaVO4", "space_group": "I4_1/a", "property": "phonon spectrum", "method": {"name": "harmonic phonons by finite displacements in r²SCAN", "program": "The DFT code for the forces and phonopy 4.13 for the interpolation, with our own scripts for the force constants and sums", "known_error": "In our tests of r²SCAN on insulators without moments, the highest optical frequency at Γ, without any longitudinal shift, was typically 1.3% from the measured one (91 crystals) and the entropy at 298 K 1.2% (62), with nine in ten within about 6 and 4%, but one soft polar mode was 30% too low."}, "notes": ["The force constants are from frozen waves at 4 distinct wavevectors, on a superlattice that is at least 10 Å across.", "The LO–TO splitting is from Born charges and ε∞ found by perturbation theory with r²SCAN.", "The optical frequencies at Γ are without the shift of the longitudinal modes.", "The sums over the modes are given whether or not the crystal survives to each temperature, and leave out anharmonicity and thermal expansion.", "An instability between the calculated wavevectors could be missed, as could a weak one to a uniform strain.", "The Debye temperature is that of a Debye spectrum with the same mean frequency, and can lie far from the usual one, which rests on the sound waves.", "The dispersion's lines are in the reciprocal axes of the conventional cell, and run from Γ up to the wave that doubles the primitive cell. A point with * is interpolated, which is least sure for the lowest branches, and can make a real mode imaginary. At ζ = 0 the longitudinal modes have their shift for that direction.", "Wavevectors q are in the reciprocal axes of the conventional cell.", "The remaining notes are on the crystal's structure and ground state.", "In our tests on thirteen oxides of pentavalent V, the gap in r²SCAN was from 13% narrower than the measured one to 30% wider, and more often wider."], "caution": "The crystal's structure or ground state is in some doubt; see the notes after the results.", "values": {"has_imaginary_modes": false, "highest_frequency_cm-1": 913, "optical_frequencies_at_gamma_cm-1": [106, 106, 126, 126, 136, 159, 159, 165, 170, 197, 197, 203, 266, 266, 279, 294, 338, 348, 356, 356, 386, 404, 404, 429, 451, 744, 744, 744, 754, 754, 807, 839, 851], "highest_longitudinal_frequency_at_gamma_cm-1": 913, "frequencies_at_zone_boundary_cm-1": {"q = (0, 0, 1)": [69, 69, 85, 85, 126, 126, 140, 140, 150, 150, 180, 180, 198, 198, 228, 228, 255, 255, 350, 350, 355, 355, 374, 374, 413, 413, 428, 428, 732, 732, 766, 766, 834, 834, 861, 861], "q = (1/2, 1/2, 0)": [77, 77, 93, 93, 131, 131, 143, 143, 184, 184, 191, 191, 197, 197, 230, 230, 249, 249, 310, 310, 345, 345, 391, 391, 396, 396, 439, 439, 749, 749, 776, 776, 828, 828, 847, 847], "q = (1/2, 0, 1/2)": [84, 93, 97, 100, 121, 138, 146, 149, 166, 171, 180, 190, 196, 215, 225, 240, 254, 277, 312, 331, 354, 357, 361, 370, 402, 412, 418, 443, 738, 738, 762, 764, 799, 844, 846, 902]}, "dispersion_cm-1": {"(ζ, 0, 0)": {"ζ = 0": [0, 0, 0, 106, 106, 126, 136, 150, 159, 159, 165, 170, 197, 203, 266, 266, 272, 279, 294, 338, 348, 356, 368, 386, 404, 404, 429, 451, 744, 744, 744, 754, 807, 839, 851, 913], "ζ = 1/2*": [79, 85, 108, 111, 117, 133, 149, 152, 161, 163, 188, 189, 199, 208, 227, 243, 254, 272, 322, 327, 349, 354, 366, 378, 403, 408, 419, 439, 732, 742, 763, 773, 792, 844, 846, 902], "ζ = 1": [69, 69, 85, 85, 126, 126, 140, 140, 150, 150, 180, 180, 198, 198, 228, 228, 255, 255, 350, 350, 355, 355, 374, 374, 413, 413, 428, 428, 732, 732, 766, 766, 834, 834, 861, 861]}, "(ζ, ζ, 0)": {"ζ = 0": [0, 0, 0, 106, 106, 126, 136, 150, 159, 159, 165, 170, 197, 203, 266, 266, 272, 279, 294, 338, 348, 356, 368, 386, 404, 404, 429, 451, 744, 744, 744, 754, 807, 839, 851, 913], "ζ = 1/4*": [55, 69, 99, 108, 113, 126, 142, 158, 163, 171, 176, 184, 209, 225, 233, 236, 252, 277, 292, 326, 347, 364, 373, 376, 395, 409, 410, 456, 743, 754, 763, 771, 786, 842, 848, 895], "ζ = 1/2": [77, 77, 93, 93, 131, 131, 143, 143, 184, 184, 191, 191, 197, 197, 230, 230, 249, 249, 310, 310, 345, 345, 391, 391, 396, 396, 439, 439, 749, 749, 776, 776, 828, 828, 847, 847]}, "(0, 0, ζ)": {"ζ = 0": [0, 0, 0, 106, 106, 126, 126, 136, 159, 159, 170, 197, 197, 203, 224, 266, 266, 279, 319, 338, 348, 356, 356, 386, 404, 404, 441, 451, 744, 744, 754, 754, 807, 839, 851, 882], "ζ = 1/2*": [42, 42, 81, 97, 97, 130, 130, 149, 151, 151, 167, 197, 198, 198, 222, 258, 261, 261, 328, 353, 355, 355, 359, 377, 409, 409, 435, 442, 737, 737, 761, 761, 817, 845, 846, 877], "ζ = 1": [69, 69, 85, 85, 126, 126, 140, 140, 150, 150, 180, 180, 198, 198, 228, 228, 255, 255, 350, 350, 355, 355, 374, 374, 413, 413, 428, 428, 732, 732, 766, 766, 834, 834, 861, 861]}}, "density_of_states": {"bin_width_cm-1": 50, "percent_of_modes": [1, 7, 13, 14, 9, 6, 7, 11, 9, 0, 0, 0, 0, 0, 5, 8, 7, 3, 0]}, "mean_frequency_cm-1": 365, "mean_frequency_by_element_cm-1": {"La": 127, "V": 411, "O": 414}, "debye_temperature_of_the_mean_frequency_K": 701, "widest_gap_cm-1": 270, "branch_groups": [{"branches": 18, "range_cm-1": [0, 279], "kinetic_energy_percent": {"O": 50, "La": 33, "V": 17}}, {"branches": 10, "range_cm-1": [291, 458], "kinetic_energy_percent": {"O": 92}}, {"branches": 8, "range_cm-1": [728, 913], "kinetic_energy_percent": {"O": 74, "V": 26}}], "zero_point_energy_meV_per_atom": 67.9, "vibrational_free_energy_meV_per_atom": {"50 K": 68, "100 K": 66, "200 K": 56, "298 K": 38, "600 K": -53, "1000 K": -227}, "vibrational_entropy_J_per_K_mol_atoms": {"50 K": 1.5, "100 K": 5.6, "200 K": 14.0, "298 K": 20.9, "600 K": 35.7, "1000 K": 47.7}, "isochoric_heat_capacity_J_per_K_mol_atoms": {"50 K": 3.4, "100 K": 8.9, "200 K": 15.5, "298 K": 18.9, "600 K": 22.9, "1000 K": 24.1}, "isochoric_specific_heat_at_298_K_J_per_g_K": 0.446, "mean_on_site_force_constant_N_per_m": {"La": 164, "V": 750, "O": 216}, "rms_displacement_along_one_axis_at_298_K_Å": {"La": 0.076, "V": 0.07, "O": 0.096}, "rms_displacement_along_one_axis_at_0_K_Å": {"La": 0.034, "V": 0.038, "O": 0.061}, "rms_displacement_by_axis_at_298_K_Å": {"La": {"c": 0.07, "perpendicular to c": 0.079}, "V": {"c": 0.077, "perpendicular to c": 0.066}, "O": {"c": 0.096, "perpendicular to c": 0.096}}}, "measured": ["Measured on LaVO4 (monazite, P21/c): highest zone-centre phonon 881 cm⁻¹ (infrared).", "Measured on LaVO4 (monoclinic monazite, P21/c): highest zone-centre phonon 874.1 cm⁻¹ (powder, 300 K, Raman spectroscopy)."], "structure": {"origin_choice": 2, "cell": {"a": 5.199, "c": 11.951}, "sites": [["La", "4a", 0, 0.25, 0.125], ["V", "4b", 0, 0.25, 0.625], ["O", "16f", 0.1269, 0.0022, 0.7025]], "relaxed_in": "r²SCAN", "starting_structure": "a guess, made by putting other elements into a known structure and scaling its cell"}, "ground_state": {"method": "r²SCAN", "program": "dft", "energy_above_hull_meV_per_atom": 18, "magnetic_order": "none"}, "notes_on_the_results": {"notes": ["The zone's boundary is listed only where a wave doubles the cell. The softest mode there has 71% of its kinetic energy on La, 18% on O and 11% on V, and moves the atoms mostly perpendicular to c. La moves furthest.", "The remaining notes are on the crystal's structure and ground state.", "The crystal's relaxation began in space group C2/c with 12 atoms in the primitive cell, and ended within 0.03 Å of the higher symmetry of space group I4_1/a.", "The crystal lies 18 meV per atom above another structure of this formula, one from the Materials Project in space group I4_1/amd.", "Another structure of this formula, a measured one (COD 2300278) in space group P2_1/c, lies 8 meV per atom below the crystal."]}, "run_times": {"this_property": ["r²SCAN single point, 43 runs: from 10 s (12 atoms, 72 k-points) to 35 s (24 atoms, 36 k-points) on 4 vCPUs (AMD EPYC), summing to 19 min.", "r²SCAN DFPT permittivity and Born charges with their ground state (12 atoms, 75 k-points, further k-points of its own for the field's response): 8 s on 16 vCPUs (AMD EPYC).", "phonopy, phonon spectrum and thermal properties from given force constants (12 atoms): 9 s on 4 vCPUs (AMD EPYC).", "phonopy, phonon density of states from given force constants (12 atoms): 5 s on 4 vCPUs (AMD EPYC).", "phonopy, phonon dispersion from given force constants (12 atoms): 2 s on 4 vCPUs (AMD EPYC).", "Together these used 81 vCPU-minutes."]}}